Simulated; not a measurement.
{"material": "amorphous Si₄₈C₂₄B₁₇N₁₁ at 2.721 g/cm³", "nominal_atomic_percent": {"B": 17.0, "C": 24.0, "N": 11.0, "Si": 48.0}, "how_its_cells_were_made": "Learned potentials (NEPs) cooled 6 melts of about 100 atoms (starting temperature 3600 to 4000 K) at 7.8 to 33 K/ps, at the stated density. Of several coolings of each, the amorphous one of lowest energy was annealed by the learned potential PET-MAD. The amorphous ones were 6 from NEP89. VASP, in r²SCAN+rVV10 without spin, then relaxed each glass's atoms at 0 K. Springs hindered gas molecules from forming while it was hot. The density is an input. So fast a quench leaves far more dangling bonds than a real film has, and the composition may really crystallise or unmix.", "cell": "Number 4 of 6. One cell's values scatter about the glass's.", "atoms_in_the_cell": {"B": 17, "C": 24, "N": 11, "Si": 48}, "structure": {"method": "A learned potential's quench, last relaxed in r²SCAN+rVV10 by our DFT code.", "cubic_cell_side_angstrom": 10.641, "positions_angstrom": {"B": [[1.02, 1.79, 7.45], [3.61, 4.53, 3.85], [7.49, 4.57, 10.55], [1.36, 5.06, 7.79], [7.75, 5.01, 4.14], [9.71, 5.01, 7.5], [7.53, 5.58, 1.42], [5.18, 3.29, 3.98], [2.77, 2.15, 5.44], [3.5, 1.83, 0.46], [6.54, 9.51, 5.12], [6.83, 6.47, 6.64], [2.98, 3.81, 6.65], [0.21, 4.07, 8.68], [9.75, 0.73, 6.3], [6.22, 2.12, 4.77], [5.06, 3.04, 5.76]], "C": [[4.94, 1.08, 0.41], [2.68, 1.87, 1.77], [0.31, 5.8, 6.82], [7.68, 8.45, 9.07], [8.4, 5.3, 2.74], [7.26, 0.92, 8.67], [7.38, 3.07, 0.03], [0.01, 2.49, 8.42], [0.57, 0.36, 6.91], [6.7, 7.58, 9.86], [7.22, 6.18, 5.13], [5.07, 9.52, 4.42], [5.89, 5.67, 7.62], [5.43, 1.47, 5.98], [9.92, 9.96, 9.63], [5.07, 2.99, 8.65], [9.14, 8.17, 6.34], [2.41, 2.33, 6.96], [5.29, 1.84, 3.44], [2.59, 0.82, 4.62], [5.17, 4.74, 3.46], [3.53, 3.52, 5.16], [2.81, 2.45, 9.83], [2.95, 5.02, 7.7]], "N": [[4.2, 7.9, 8.28], [4.38, 6.9, 5.62], [6.55, 9.58, 6.58], [2.76, 9.13, 6.32], [0.39, 9.45, 4.57], [7.84, 9.29, 4.44], [2.01, 9.54, 8.98], [5.49, 7.26, 2.9], [2.65, 7.96, 3.81], [6.49, 10.08, 2.14], [4.34, 0.14, 8.13]], "Si": [[7.52, 8.28, 7.24], [3.69, 4.08, 9.29], [8.05, 10.19, 9.67], [4.3, 9.82, 0.64], [0.97, 2.36, 10.06], [3.73, 8.41, 5.09], [0.21, 0.33, 0.31], [6.6, 5.81, 9.3], [0.23, 4.41, 0.37], [2.37, 6.19, 3.71], [8.34, 7.61, 4.71], [0.45, 5.61, 4.89], [3.37, 9.36, 7.92], [9.7, 6.63, 3.15], [4.85, 7.89, 9.92], [5.95, 0.36, 7.36], [0.51, 7.68, 1.4], [5.26, 8.97, 2.67], [4.0, 5.85, 0.24], [9.6, 0.52, 2.26], [4.52, 0.63, 4.6], [3.65, 1.76, 8.27], [9.51, 3.88, 2.24], [9.27, 5.38, 9.51], [5.96, 3.86, 7.27], [0.46, 9.71, 8.23], [1.59, 10.25, 5.62], [1.91, 5.78, 1.34], [9.75, 1.72, 4.45], [9.54, 7.99, 9.73], [2.41, 3.47, 2.61], [8.87, 1.76, 7.81], [9.39, 9.71, 5.34], [2.19, 0.55, 2.85], [5.59, 5.73, 1.94], [2.02, 9.56, 0.07], [7.92, 3.11, 4.77], [7.97, 9.71, 1.4], [6.02, 1.13, 1.96], [8.26, 3.75, 6.95], [8.08, 2.19, 1.45], [0.47, 3.49, 3.87], [10.43, 7.52, 7.42], [1.35, 8.95, 3.19], [7.82, 7.42, 0.73], [4.22, 6.42, 7.31], [6.14, 2.0, 9.79], [5.51, 6.3, 4.4]]}}, "density": {"method": "It's an input.", "g_per_cm3": 2.72}, "pressure": {"method": "The static pressure at that density, in r²SCAN+rVV10 by our DFT code.", "known_error": "It was within 1.5 GPa of VASP's in 19 films. It depends on the quench, and isn't a prediction of a deposited film's stress.", "gpa": 1.3}, "thermal_conductivity": {"method": "Calculated by the harmonic theory of Allen and Feldman, in r²SCAN+rVV10 without spin, by our plane-wave PAW DFT code. That relaxed the cell's atoms again at its volume, to 0.003 eV/Å, and found its force constants by perturbation theory, at 500 eV and the k-point (¼, ¼, ¼). They were interpolated to 4×4×4 wavevectors. The long-ranged forces of the Born charges are left out in this cell, where the filled and empty levels at that k-point, which may be a defect's, lie within 0.5 eV, and the levels there are smeared by 0.05 eV. A mode's diffusivity sums its couplings to the others by the heat flux, and we gave that sum's delta function a Gaussian's standard deviation of 1.6 meV, which is four spacings of the lower half of the modes. The modes have Bose–Einstein statistics, and the structure is frozen at every temperature. Anharmonicity, the long free paths of sound waves, any electrons' heat and a film's interfaces are left out.", "known_error": "It failed its check, and can read far too low. For 17 films of silicon nitride, silicon and carbon at room temperature, it gave a median 0.7 of the measured value, and 0.4 to 1.0 for eight in ten. It told them apart no better than one constant does. Hydrogenated silicon came out at a third of the measured value, and a bulk diamond-like carbon at under a tenth. Three carbon films read 0.8 to 1.5 at room temperature, and 0.4 to 0.9 at 100 K.", "cautions": ["Some of these results are doubtful; see the notes after them."], "at_300_k_w_per_m_k": 1.01, "along_x_y_and_z_at_300_k_w_per_m_k": [0.955, 1.12, 0.957], "by_temperature_w_per_m_k": {"100 K": 0.454, "150 K": 0.683, "200 K": 0.837, "250 K": 0.941, "300 K": 1.01, "400 K": 1.1, "500 K": 1.15, "600 K": 1.17}, "notes_on_the_results": {"cautions": ["In this cell, halving or doubling the Gaussian changes the value at 100 K by 14%."]}}, "run_times": ["r²SCAN+rVV10 relaxation, perturbation theory and Allen–Feldman sums in our DFT code (100 atoms): 437 s on 16 vCPUs (AMD EPYC)."]}